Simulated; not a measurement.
{"material": "amorphous SiO₂/largely crystalline HfO₂ with an oxide layer of 50% Gd and 50% Ti", "family": "dipole layers between amorphous silica and largely crystalline hafnia", "design": {"dopant": "Gd", "codopant": "Ti", "share": 50}, "added_cations_1e14_per_cm2": {"Gd": 3.63, "Ti": 3.63}, "method": "Learned potentials made this structure. NEP89 quenched the two films, and PET-MAD relaxed them, and then, with every mass set to 25 u, melted the middle of the stack at 5000 K, held it at 3200 K for 4.5 ps, cooled it to 1400 K in 9 ps and then to 100 K, and relaxed it. r²SCAN in VASP at 420 eV (PAW, Γ point, dipole correction) then relaxed it for up to 12 steps, towards 0.12 eV/Å. Atoms tagged 0 stayed where the potentials put them, and those tagged 2 moved as one body. A threshold shift is the vacuum step of a blank, which is the same stack with a layer of HfO₂, less this stack's. The learned potential is poor for open 4f shells, so it melted Y in place of Gd, and only the DFT relaxation tells the two apart. There Gd is trivalent, with its 4f electrons held in the core, so their levels are left out of the gap. Our DFT code has no PAW file of Eu, Gd or Yb with 4f in the core, so VASP calculated these cells. The undoped ones are our DFT code's.", "check_against_measurements": "This method missed its check: for six elements, differences between mean shifts were 0.32 V off, where 0.25 was allowed and predicting no change gives 0.44. That supports a large change's direction, and not its size. The other quantities are unchecked. Measured with Gd alone, in other stacks: about −0.35 V from a cap of unknown dose, though +0.11 V without the gate's silicon overlayer (Caraveo-Frescas et al., Applied Physics Letters, 2012). Measured with Ti alone, in other stacks: about +0.25 V for 1 nm of its oxide (Maeng et al., Applied Physics Letters 96, 082905, 2010).", "limits": "There is no silicon channel, gate metal or fixed charge, and the layer was put at the interface by hand. The potentials have no explicit long-range electrostatics. PET-MAD's energies favour large dipoles more than r²SCAN's do, so it probably exaggerates differences between layers. The slab's free faces can set its gap. The melt's height is fixed by an assumed volume for each oxide, which the added thickness mostly repeats.", "note": "This is one small glass. Its step scatters from glass to glass by 0.6 to 1.2 V, depending on the layer, so only the mean of many is a prediction. A state's shares are of its weight inside VASP's PAW spheres, and another division would give other shares.", "zero_of_the_shifts": "The blank only adds HfO₂ to HfO₂, which should shift nothing, yet its vacuum step lies 0.26 ± 0.05 V from that of the stack with no layer, for an unknown cause. So the zero of these shifts is unsure by about that much, and those from the blank were mostly more negative than the measured ones.", "threshold_shift_of_all_cells_V": {"mean": -0.309, "standard_error": 0.072, "cells": 126, "mean_from_the_stack_with_no_layer": -0.04}, "r2SCAN": {"vacuum_step_hafnia_less_silica_eV": -1.543, "slab_gap_eV": 3.269, "highest_filled_state_shares": {"Si": 0.0, "O": 0.93, "Hf": 0.05, "Ti": 0.01, "Gd": 0.01}, "lowest_empty_state_shares": {"Si": 0.0, "O": 0.1, "Hf": 0.12, "Ti": 0.75, "Gd": 0.02}, "threshold_shift_V": 0.276, "largest_force_left_eV_per_angstrom": 0.177, "dopants": {"Gd": {"effective_coordination_number": 5.5, "oxygen_bond_angstrom": 2.292, "share_of_its_oxygens_on_Si": 0.53, "share_of_its_oxygens_on_Hf": 0.37}, "Ti": {"effective_coordination_number": 4.64, "oxygen_bond_angstrom": 1.897, "share_of_its_oxygens_on_Si": 0.35, "share_of_its_oxygens_on_Hf": 0.53}}, "Si_O_Si_bridges": 43, "oxygens_on_one_Si": 11, "O_O_bonds": 0}, "structure_from_the_learned_potentials": {"cell_angstrom": [10.5, 10.5, 29.0], "elements": "Si O Si O O O O O O Si O O Si O O O Si O O O Si O O O Si O O O O O Si O Si Si Si Si Si Si O O O O O Si Si O O O Si O O Si O Si Si O O Si O Si O O O O Si O O O O O Si O O O O Hf O O O O Hf O O Hf O Hf Hf O O O O O Hf O Hf O Hf O Hf Hf Hf O Hf O Hf O Hf O Hf O O Hf O O Hf O Hf O O O O O O Hf Hf Hf Hf O O O O Hf O O O O O O O O O Hf O O O O Ti Gd Ti Gd Gd O O Ti O O O O O O Gd O O O O Ti", "tags": "1101011001111011100000001111101011110001110010010010100110011011100100011222211212221212111121121112121222112221121122111211122112222222111122121111111111111111111111", "positions_angstrom": [[7.526, 6.947, 13.992], [8.653, 1.728, 12.811], [9.562, 9.841, 6.51], [1.975, 0.341, 12.409], [8.583, 8.67, 5.902], [9.756, 6.601, 11.872], [3.262, 2.2, 11.277], [3.155, 3.699, 8.065], [9.185, 4.072, 5.805], [3.577, 5.533, 11.465], [1.914, 0.528, 9.732], [0.279, 1.918, 11.658], [7.509, 7.705, 9.747], [2.905, 9.26, 7.797], [4.327, 9.986, 9.947], [5.847, 2.873, 10.274], [2.82, 9.718, 9.41], [1.441, 1.63, 7.5], [7.373, 2.01, 5.984], [2.531, 6.176, 7.515], [7.741, 3.559, 6.436], [5.068, 5.57, 7.794], [2.299, 7.861, 5.574], [6.284, 1.317, 8.256], [1.753, 1.748, 10.806], [1.341, 2.988, 9.794], [0.108, 9.113, 12.359], [4.491, 4.31, 11.962], [8.719, 8.549, 10.501], [8.574, 0.166, 7.526], [9.338, 8.163, 11.957], [7.752, 3.458, 8.091], [5.554, 9.592, 10.94], [7.047, 2.432, 9.228], [4.782, 2.772, 11.536], [9.186, 2.45, 11.458], [7.122, 0.737, 6.999], [2.515, 6.272, 5.897], [0.587, 4.054, 7.52], [5.047, 9.399, 12.537], [5.272, 1.924, 12.834], [2.124, 5.635, 12.187], [2.121, 0.061, 5.596], [1.067, 1.28, 5.931], [1.752, 9.239, 12.058], [4.037, 5.784, 5.42], [10.129, 0.573, 5.597], [2.126, 8.715, 10.549], [3.575, 5.255, 8.349], [0.416, 9.106, 7.021], [1.818, 10.354, 15.295], [7.108, 8.424, 6.6], [3.396, 5.576, 9.888], [5.492, 5.781, 6.234], [1.964, 9.177, 6.471], [7.512, 5.772, 12.847], [6.118, 8.177, 10.39], [1.657, 3.068, 8.237], [7.347, 8.009, 8.16], [1.995, 5.658, 13.817], [7.797, 6.138, 10.19], [6.373, 9.893, 6.441], [2.629, 8.472, 13.164], [0.837, 6.523, 14.546], [8.512, 5.573, 11.568], [0.985, 2.749, 5.222], [1.237, 5.369, 5.349], [8.374, 2.037, 10.116], [6.233, 7.219, 5.968], [6.572, 4.59, 5.908], [0.334, 4.105, 5.919], [8.184, 8.287, 13.161], [7.2, 9.157, 16.753], [2.286, 8.231, 21.957], [0.522, 3.298, 23.772], [4.034, 7.117, 22.244], [5.78, 5.711, 21.758], [6.212, 3.996, 18.79], [3.94, 6.974, 20.09], [7.539, 0.491, 23.709], [5.844, 0.799, 19.629], [4.03, 3.302, 23.771], [0.529, 0.489, 23.715], [4.028, 1.866, 22.246], [5.968, 7.292, 14.415], [0.534, 7.114, 22.251], [7.428, 8.028, 18.565], [7.526, 3.3, 23.768], [4.093, 1.677, 20.109], [0.865, 10.281, 18.516], [1.855, 4.105, 14.262], [0.503, 1.756, 20.14], [9.277, 4.45, 23.345], [9.129, 1.148, 17.564], [4.368, 3.284, 17.601], [2.273, 0.454, 21.761], [9.502, 0.581, 19.512], [7.428, 6.734, 20.135], [9.619, 5.462, 19.668], [2.276, 4.449, 23.346], [2.255, 1.111, 19.266], [5.778, 2.982, 21.951], [1.878, 9.256, 16.974], [4.027, 5.741, 23.712], [0.524, 1.864, 22.244], [4.041, 8.55, 23.772], [5.441, 5.655, 19.716], [0.458, 6.977, 20.129], [5.779, 4.451, 23.34], [7.534, 8.55, 23.77], [5.785, 8.234, 21.949], [2.143, 6.054, 19.329], [2.984, 4.783, 16.754], [9.277, 5.71, 21.765], [7.328, 4.798, 17.298], [3.454, 6.284, 14.273], [9.287, 9.702, 23.341], [9.288, 8.232, 21.957], [6.038, 6.551, 17.89], [8.859, 3.91, 18.47], [3.47, 2.428, 15.684], [0.539, 8.547, 23.778], [0.823, 4.599, 19.405], [5.143, 9.951, 16.909], [10.336, 6.589, 16.253], [7.53, 1.866, 22.239], [5.787, 9.699, 23.341], [8.847, 9.308, 18.923], [5.915, 9.431, 18.952], [5.782, 0.457, 21.758], [7.525, 5.743, 23.718], [7.534, 7.117, 22.245], [4.031, 0.491, 23.714], [2.276, 2.978, 21.96], [9.283, 0.457, 21.754], [2.271, 5.706, 21.762], [8.763, 0.095, 14.929], [5.45, 1.415, 17.734], [8.839, 6.451, 17.927], [5.343, 0.124, 15.059], [0.528, 5.739, 23.722], [2.286, 9.7, 23.346], [7.653, 1.463, 20.066], [9.276, 2.984, 21.952], [3.873, 8.471, 16.381], [8.418, 6.538, 15.294], [1.942, 3.451, 15.98], [6.903, 0.438, 13.312], [9.612, 3.026, 16.875], [0.082, 0.882, 13.944], [4.442, 6.316, 16.173], [10.24, 8.73, 16.442], [0.209, 4.613, 16.616], [8.876, 9.982, 16.59], [2.393, 2.527, 17.956], [8.19, 3.499, 16.004], [6.71, 0.148, 11.177], [3.794, 4.643, 19.137], [9.075, 4.075, 11.504], [4.464, 6.848, 11.845], [3.584, 0.92, 14.123], [5.58, 4.403, 16.346], [3.345, 10.302, 18.014], [0.379, 2.244, 15.661], [1.598, 7.148, 17.565], [4.363, 7.785, 13.296]]}, "structure_after_r2SCAN": {"cell_angstrom": [10.5, 10.5, 29.0], "elements": "Si O Si O O O O O O Si O O Si O O O Si O O O Si O O O Si O O O O O Si O Si Si Si Si Si Si O O O O O Si Si O O O Si O O Si O Si Si O O Si O Si O O O O Si O O O O O Si O O O O Hf O O O O Hf O O Hf O Hf Hf O O O O O Hf O Hf O Hf O Hf Hf Hf O Hf O Hf O Hf O Hf O O Hf O O Hf O Hf O O O O O O Hf Hf Hf Hf O O O O Hf O O O O O O O O O Hf O O O O Ti Gd Ti Gd Gd O O Ti O O O O O O Gd O O O O Ti", "tags": "1101011001111011100000001111101011110001110010010010100110011011100100011222211212221212111121121112121222112221121122111211122112222222111122121111111111111111111111", "positions_angstrom": [[7.366, 6.839, 13.856], [8.626, 1.818, 12.726], [9.562, 9.841, 6.51], [1.9, 0.35, 12.199], [8.583, 8.67, 5.902], [9.718, 6.58, 11.801], [3.28, 2.182, 11.398], [3.155, 3.699, 8.065], [9.185, 4.072, 5.805], [3.542, 5.61, 11.428], [2.004, 0.559, 9.658], [0.247, 1.906, 11.558], [7.477, 7.674, 9.726], [2.905, 9.26, 7.797], [4.317, 9.884, 9.913], [5.829, 2.934, 10.208], [2.812, 9.692, 9.378], [1.441, 1.63, 7.5], [7.373, 2.01, 5.984], [2.531, 6.176, 7.515], [7.741, 3.559, 6.436], [5.068, 5.57, 7.794], [2.299, 7.861, 5.574], [6.284, 1.317, 8.256], [1.78, 1.695, 10.803], [1.422, 2.979, 9.808], [-0.001, 9.139, 12.294], [4.48, 4.394, 11.897], [8.668, 8.533, 10.477], [8.574, 0.166, 7.526], [9.268, 8.127, 11.929], [7.752, 3.458, 8.091], [5.513, 9.517, 10.933], [7.034, 2.439, 9.2], [4.802, 2.868, 11.487], [9.182, 2.467, 11.361], [7.122, 0.737, 6.999], [2.515, 6.272, 5.897], [0.587, 4.054, 7.52], [4.924, 9.44, 12.507], [5.372, 2.066, 12.763], [2.03, 5.568, 12.022], [2.121, 0.061, 5.596], [1.067, 1.28, 5.931], [1.632, 9.23, 11.956], [4.037, 5.784, 5.42], [10.129, 0.573, 5.597], [2.019, 8.706, 10.462], [3.575, 5.255, 8.349], [0.416, 9.106, 7.021], [1.749, 10.452, 15.045], [7.108, 8.424, 6.6], [3.426, 5.659, 9.854], [5.492, 5.781, 6.234], [1.964, 9.177, 6.471], [7.437, 5.691, 12.692], [6.096, 8.086, 10.435], [1.657, 3.068, 8.237], [7.347, 8.009, 8.16], [1.816, 5.579, 13.632], [7.797, 6.101, 10.076], [6.373, 9.893, 6.441], [2.439, 8.505, 13.122], [0.597, 6.443, 14.249], [8.495, 5.545, 11.452], [0.985, 2.749, 5.222], [1.237, 5.369, 5.349], [8.351, 1.994, 10.06], [6.233, 7.219, 5.968], [6.572, 4.59, 5.908], [0.334, 4.105, 5.919], [8.121, 8.179, 13.138], [7.124, 9.092, 16.4], [2.228, 8.164, 21.553], [0.464, 3.23, 23.368], [3.976, 7.05, 21.84], [5.722, 5.644, 21.354], [6.127, 3.97, 18.341], [3.876, 6.856, 19.656], [7.481, 0.424, 23.305], [5.8, 0.742, 19.278], [3.972, 3.234, 23.367], [0.471, 0.422, 23.311], [3.97, 1.799, 21.842], [5.837, 7.218, 14.281], [0.476, 7.047, 21.847], [7.347, 7.976, 18.205], [7.468, 3.233, 23.364], [4.034, 1.569, 19.746], [0.77, 10.22, 18.13], [1.703, 4.038, 14.127], [0.45, 1.666, 19.764], [9.219, 4.383, 22.942], [8.99, 1.14, 17.286], [4.31, 3.2, 17.348], [2.215, 0.387, 21.357], [9.432, 0.523, 19.177], [7.382, 6.682, 19.766], [9.524, 5.476, 19.299], [2.218, 4.382, 22.942], [2.198, 0.947, 18.962], [5.72, 2.915, 21.547], [1.789, 9.241, 16.593], [3.969, 5.674, 23.308], [0.466, 1.797, 21.84], [3.983, 8.482, 23.368], [5.404, 5.557, 19.353], [0.455, 6.874, 19.716], [5.721, 4.384, 22.936], [7.476, 8.483, 23.366], [5.727, 8.167, 21.545], [2.103, 5.772, 18.923], [2.721, 4.771, 16.857], [9.219, 5.643, 21.361], [7.182, 4.845, 16.756], [3.231, 6.236, 14.16], [9.229, 9.635, 22.938], [9.23, 8.165, 21.553], [5.959, 6.552, 17.554], [8.658, 4.001, 18.085], [3.411, 2.556, 15.474], [0.481, 8.48, 23.374], [0.67, 4.465, 19.08], [5.078, 9.906, 16.588], [10.274, 6.568, 16.026], [7.472, 1.799, 21.836], [5.729, 9.632, 22.937], [8.759, 9.291, 18.513], [5.864, 9.395, 18.606], [5.724, 0.39, 21.354], [7.467, 5.676, 23.314], [7.476, 7.05, 21.841], [3.973, 0.424, 23.31], [2.218, 2.911, 21.556], [9.225, 0.39, 21.35], [2.213, 5.639, 21.358], [8.721, 0.087, 14.705], [5.361, 1.353, 17.412], [8.829, 6.539, 17.626], [5.29, 0.258, 14.864], [0.47, 5.672, 23.319], [2.228, 9.633, 22.942], [7.597, 1.425, 19.707], [9.218, 2.917, 21.548], [3.801, 8.543, 15.772], [8.157, 6.314, 15.199], [1.775, 3.409, 15.89], [6.898, 0.498, 13.229], [9.417, 3.005, 16.642], [0.038, 0.908, 13.768], [4.104, 6.331, 16.104], [10.181, 8.683, 16.077], [0.062, 4.602, 16.367], [8.816, 9.924, 16.35], [2.354, 2.378, 17.696], [8.026, 3.403, 15.651], [6.674, 0.082, 11.11], [3.775, 4.431, 19.011], [9.108, 4.081, 11.36], [4.306, 6.96, 11.88], [3.567, 1.088, 13.837], [5.354, 4.442, 16.029], [3.282, 10.136, 17.695], [0.302, 2.218, 15.569], [1.605, 7.107, 17.118], [4.191, 7.889, 13.372]]}, "run_times": ["melt and quench of 2 cells with the learned potential PET-MAD, 64 runs (166 atoms): 3,699 to 5,642 s each on 4 vCPUs (AMD EPYC).", "r²SCAN relaxation in VASP, 128 runs (166 atoms): 1,316 to 18,866 s each on 16 vCPUs (AMD EPYC, Intel Xeon).", "HSE06 single point in VASP, 4 runs (166 atoms): 1,279 to 2,992 s each on 16 vCPUs (AMD EPYC, Intel Xeon)."]}